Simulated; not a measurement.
{"formula": "ScMg2Pd3", "space_group": "Cmmm", "property": "Bader charges", "method": {"name": "r²SCAN, with Bader's analysis of the density", "program": "our DFT code", "known_error": "In our tests on over 100 crystals, our DFT code's and VASP's mean charges of an element differed by 0.01 e in the median, and by about 0.3 e at most, in perchlorates, where our DFT code's match a calculation with all the electrons."}, "notes": ["A Bader charge is not an oxidation state: in a salt it's usually smaller, and in an alloy it also counts how the atoms share the space.", "Our own script averages the atoms' charges, and gives any maximum of the density on a bond between two like atoms of a non-metal or metalloid to those atoms.", "Electrons between the atoms, as in an electride, count as an atom's unless the density has a maximum there."], "structure": {"cell": {"a": 4.595, "b": 13.771, "c": 6.25}, "sites": [["Sc", "4i", 0, 0.3373, 0], ["Mg", "2a", 0, 0, 0], ["Mg", "2d", 0, 0, 0.5], ["Mg", "4j", 0, 0.331, 0.5], ["Pd", "4l", 0, 0.5, 0.2589], ["Pd", "8n", 0, 0.1673, 0.2502]], "relaxed_in": "r²SCAN", "starting_structure": "a calculated one from the Alexandria database"}, "values": {"mean_charges_e": {"Sc": 1.61, "Mg": 1.58, "Pd": -1.59}, "mean_basin_volumes_Å3": {"Sc": 10.4, "Mg": 5.7, "Pd": 25.7}}, "ground_state": {"method": "r²SCAN", "program": "our DFT code", "energy_above_hull_meV_per_atom": 0, "magnetic_order": "none"}, "run_times": {"this_property": ["Our DFT code, r²SCAN single point with Bader charges (12 atoms, 432 k-points): 42 s on 4 vCPUs (AMD EPYC)."]}}